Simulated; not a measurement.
{"material": "amorphous SiO₂/largely crystalline HfO₂ with an oxide layer of 75% P and 25% Ba", "family": "dipole layers between amorphous silica and largely crystalline hafnia", "design": {"dopant": "P", "codopant": "Ba", "share": 25}, "added_cations_1e14_per_cm2": {"Ba": 1.81, "P": 5.44}, "method": "Learned potentials made this structure. NEP89 quenched the two films, and PET-MAD relaxed them, and then, with every mass set to 25 u, melted the middle of the stack at 5000 K, held it at 3200 K for 4.5 ps, cooled it to 1400 K in 9 ps and then to 100 K, and relaxed it. r²SCAN at 500 eV (PAW, Γ point, dipole correction) then relaxed it for up to 12 steps, towards 0.12 eV/Å. Atoms tagged 0 stayed where the potentials put them, and those tagged 2 moved as one body. The undoped stacks' and crystalline oxides' values were calculated beforehand in the DFT code, with the same PAW files. A threshold shift is the vacuum step of a blank, which is the same stack with a layer of HfO₂, less this stack's. In trials with P alone, no chain of bonds joined the silica to the hafnia in 3 of 16 cells. The shift of such a cell is that of two separate faces with the oxide between them, and not of a bonded gate stack.", "check_against_measurements": "This method missed its check: for six elements, differences between mean shifts were 0.32 V off, where 0.25 was allowed and predicting no change gives 0.44. That supports a large change's direction, and not its size. The other quantities are unchecked. No measured shift was compared for Ba. No measured shift was compared for P.", "limits": "There is no silicon channel, gate metal or fixed charge, and the layer was put at the interface by hand. The potentials have no explicit long-range electrostatics. PET-MAD's energies favour large dipoles more than r²SCAN's do, so it probably exaggerates differences between layers. The slab's free faces can set its gap. The melt's height is fixed by an assumed volume for each oxide, which the added thickness mostly repeats.", "note": "This is one small glass. Its step scatters from glass to glass by 0.6 to 1.2 V, depending on the layer, so only the mean of many is a prediction. A state's shares are as the DFT code divides it among the atoms, and another division would give other shares.", "zero_of_the_shifts": "The blank only adds HfO₂ to HfO₂, which should shift nothing, yet its vacuum step lies 0.26 ± 0.05 V from that of the stack with no layer, for an unknown cause. So the zero of these shifts is unsure by about that much, and those from the blank were mostly more negative than the measured ones.", "threshold_shift_of_all_cells_V": {"mean": -0.817, "standard_error": 0.097, "cells": 127, "mean_from_the_stack_with_no_layer": -0.553}, "r2SCAN": {"vacuum_step_hafnia_less_silica_eV": -0.744, "slab_gap_eV": 4.225, "highest_filled_state_shares": {"Si": 0.01, "O": 0.96, "Hf": 0.0, "P": 0.03, "Ba": 0.01}, "lowest_empty_state_shares": {"Si": 0.0, "O": 0.39, "Hf": 0.6, "P": 0.0, "Ba": 0.0}, "threshold_shift_V": -1.168, "largest_force_left_eV_per_angstrom": 0.06, "dopants": {"Ba": {"effective_coordination_number": 5.85, "oxygen_bond_angstrom": 2.769, "share_of_its_oxygens_on_Si": 0.0, "share_of_its_oxygens_on_Hf": 0.54}, "P": {"effective_coordination_number": 3.85, "oxygen_bond_angstrom": 1.539, "share_of_its_oxygens_on_Si": 0.17, "share_of_its_oxygens_on_Hf": 0.52}}, "Si_O_Si_bridges": 46, "oxygens_on_one_Si": 4, "O_O_bonds": 0}, "structure_from_the_learned_potentials": {"cell_angstrom": [10.5, 10.5, 30.0], "elements": "Si Si O O O O Si Si O Si Si Si O O Si O O O O O Si Si Si O Si Si O O Si Si O Si O O O O O Si Si O O O O O O O O O O O Si O Si O O O Si O O O Si O O O O O O O O Si Si O O O O O O O O Hf Hf O Hf Hf O O Hf O O Hf Hf O O O Hf O O O O O O O Hf O O Hf Hf Hf Hf O O Hf Hf O O O Hf Hf O O O O O O Hf O O Hf Hf O O O O Hf O O Hf O O O Hf O Hf O P O Ba O O O O O O O O P O P O O P P O O O O O P Ba", "tags": "0101000101110111110101010110000011101111000110111011010110100001100110101222221122222221122112121212111111122221122122211121221212122111112211111111111111111111111111111", "positions_angstrom": [[0.085, 1.847, 6.136], [1.141, 8.269, 9.184], [5.733, 1.923, 8.798], [1.576, 2.854, 11.192], [9.48, 2.924, 5.505], [9.494, 8.159, 6.076], [8.336, 3.964, 6.132], [2.599, 9.186, 11.661], [6.788, 7.422, 5.846], [3.151, 3.319, 11.274], [6.833, 1.944, 9.968], [4.885, 0.911, 12.124], [6.843, 3.628, 5.557], [3.546, 7.862, 11.682], [5.02, 7.738, 11.049], [0.156, 8.072, 14.722], [5.774, 6.367, 11.481], [7.855, 7.561, 12.667], [8.656, 5.58, 6.027], [5.971, 8.939, 11.588], [0.212, 9.227, 6.427], [0.218, 3.766, 11.07], [4.4, 2.756, 8.404], [9.524, 3.193, 11.994], [8.275, 7.118, 6.508], [8.777, 7.411, 9.606], [1.793, 9.28, 10.266], [4.267, 8.167, 5.065], [3.259, 9.254, 5.815], [3.869, 7.798, 8.183], [1.657, 8.867, 5.704], [5.261, 3.991, 5.818], [7.428, 2.385, 13.22], [8.202, 6.161, 10.473], [0.617, 5.275, 11.565], [4.216, 2.88, 5.193], [3.614, 10.436, 11.862], [7.312, 0.838, 13.63], [7.355, 6.231, 11.859], [3.699, 3.354, 9.74], [1.594, 2.156, 5.587], [10.28, 0.24, 5.94], [2.362, 7.375, 8.611], [4.857, 7.909, 9.452], [1.386, 9.026, 12.727], [8.092, 7.309, 8.128], [8.331, 1.641, 9.361], [4.139, 2.366, 12.142], [7.09, 3.334, 10.789], [3.715, 9.208, 7.385], [7.945, 3.466, 12.173], [8.319, 8.787, 10.387], [5.203, 6.975, 5.744], [1.209, 4.226, 13.827], [8.313, 3.641, 7.712], [8.035, 10.245, 12.674], [7.58, 8.948, 11.836], [0.012, 2.103, 7.738], [10.398, 7.335, 9.643], [4.516, 6.73, 7.184], [3.172, 1.799, 5.864], [5.078, 5.465, 5.118], [3.427, 1.845, 7.475], [3.1, 4.753, 12.071], [10.11, 3.751, 9.59], [3.462, 0.288, 5.308], [4.916, 3.97, 7.43], [5.678, 0.606, 13.538], [6.112, 0.945, 11.036], [9.313, 2.744, 8.606], [1.738, 5.354, 12.747], [0.502, 9.185, 8.046], [8.312, 2.435, 21.267], [4.293, 4.191, 23.122], [1.817, 2.435, 24.88], [4.626, 5.94, 24.934], [9.875, 2.433, 24.935], [1.817, 5.938, 24.881], [5.116, 9.322, 17.578], [1.461, 4.312, 20.861], [3.183, 9.437, 23.407], [7.066, 9.439, 24.879], [5.771, 7.686, 24.509], [0.519, 4.183, 24.51], [4.293, 0.688, 23.123], [1.765, 7.688, 22.922], [0.518, 7.684, 24.509], [1.64, 6.516, 17.176], [8.306, 0.852, 14.975], [0.521, 0.684, 24.51], [8.434, 9.436, 23.407], [0.273, 0.488, 15.613], [8.256, 7.989, 19.201], [9.545, 0.685, 23.122], [4.017, 9.194, 19.334], [7.016, 7.684, 22.922], [2.95, 9.371, 21.199], [1.817, 9.436, 24.88], [0.458, 2.453, 21.035], [7.067, 5.939, 24.882], [2.999, 4.262, 19.623], [8.171, 9.509, 21.263], [7.089, 4.006, 20.698], [1.921, 6.728, 13.524], [3.576, 2.858, 17.63], [1.408, 7.457, 20.984], [4.174, 2.553, 19.588], [3.182, 5.94, 23.408], [5.768, 0.686, 24.51], [4.625, 9.436, 24.934], [7.063, 2.436, 24.879], [2.413, 4.48, 17.729], [9.502, 9.518, 19.526], [9.876, 5.934, 24.932], [1.766, 4.187, 22.924], [8.318, 0.743, 19.353], [8.432, 2.434, 23.408], [8.433, 5.935, 23.407], [4.623, 2.44, 24.935], [5.692, 9.511, 20.484], [2.966, 2.287, 21.246], [2.663, 8.784, 14.814], [9.543, 4.182, 23.123], [7.693, 5.899, 21.153], [3.183, 2.439, 23.407], [7.015, 0.686, 22.923], [3.241, 0.592, 19.319], [5.768, 4.188, 24.511], [9.821, 2.438, 19.397], [7.013, 4.188, 22.924], [5.871, 0.817, 16.3], [1.766, 0.689, 22.922], [9.544, 7.686, 23.12], [7.002, 7.77, 20.654], [5.701, 2.536, 21.092], [7.937, 3.265, 18.897], [6.814, 0.761, 20.814], [0.254, 5.908, 20.765], [4.294, 7.688, 23.121], [9.875, 9.434, 24.934], [1.694, 0.63, 20.77], [2.762, 5.988, 21.421], [7.25, 1.561, 17.727], [0.633, 3.865, 18.823], [1.5, 8.19, 14.101], [0.39, 9.311, 20.925], [8.632, 7.289, 16.249], [9.924, 5.108, 15.452], [7.644, 4.938, 12.761], [2.512, 7.573, 19.268], [1.37, 3.553, 16.144], [5.802, 1.323, 19.009], [5.366, 7.067, 19.461], [0.359, 0.685, 19.143], [6.454, 8.91, 15.421], [5.448, 5.831, 18.432], [4.128, 5.706, 17.676], [6.214, 9.79, 16.597], [7.565, 10.018, 17.375], [9.983, 2.708, 14.713], [1.684, 7.838, 17.915], [0.349, 4.015, 15.113], [2.498, 9.049, 17.497], [5.567, 4.537, 19.368], [6.655, 5.965, 17.567], [9.208, 1.968, 16.976], [0.242, 8.247, 18.307], [9.642, 1.429, 15.594], [2.907, 0.651, 16.116]]}, "structure_after_r2SCAN": {"cell_angstrom": [10.5, 10.5, 30.0], "elements": "Si Si O O O O Si Si O Si Si Si O O Si O O O O O Si Si Si O Si Si O O Si Si O Si O O O O O Si Si O O O O O O O O O O O Si O Si O O O Si O O O Si O O O O O O O O Si Si O O O O O O O O Hf Hf O Hf Hf O O Hf O O Hf Hf O O O Hf O O O O O O O Hf O O Hf Hf Hf Hf O O Hf Hf O O O Hf Hf O O O O O O Hf O O Hf Hf O O O O Hf O O Hf O O O Hf O Hf O P O Ba O O O O O O O O P O P O O P P O O O O O P Ba", "tags": "0101000101110111110101010110000011101111000110111011010110100001100110101222221122222221122112121212111111122221122122211121221212122111112211111111111111111111111111111", "positions_angstrom": [[0.085, 1.847, 6.136], [1.118, 8.235, 9.186], [5.733, 1.923, 8.798], [1.564, 2.637, 11.144], [9.48, 2.924, 5.505], [9.494, 8.159, 6.076], [8.336, 3.964, 6.132], [2.574, 8.905, 11.743], [6.788, 7.422, 5.846], [3.14, 3.095, 11.268], [6.825, 1.8, 9.967], [4.898, 0.632, 12.093], [6.843, 3.628, 5.557], [3.529, 7.587, 11.651], [5.02, 7.562, 11.038], [0.15, 7.643, 14.829], [5.811, 6.188, 11.387], [7.856, 7.369, 12.644], [8.656, 5.58, 6.027], [5.943, 8.751, 11.656], [0.212, 9.227, 6.427], [0.209, 3.556, 11.123], [4.4, 2.756, 8.404], [9.518, 2.915, 12.011], [8.275, 7.118, 6.508], [8.778, 7.311, 9.604], [1.728, 9.143, 10.378], [4.267, 8.167, 5.065], [3.259, 9.254, 5.815], [3.869, 7.798, 8.183], [1.657, 8.867, 5.704], [5.261, 3.991, 5.818], [7.465, 2.203, 13.335], [8.245, 6.018, 10.431], [0.604, 5.007, 11.757], [4.216, 2.88, 5.193], [3.61, 10.14, 11.965], [7.316, 0.639, 13.668], [7.386, 6.046, 11.814], [3.682, 3.318, 9.744], [1.594, 2.156, 5.587], [10.28, 0.24, 5.94], [2.362, 7.375, 8.611], [4.854, 7.881, 9.458], [1.404, 8.624, 12.832], [8.092, 7.309, 8.128], [8.324, 1.601, 9.311], [4.135, 2.073, 12.024], [7.051, 3.123, 10.89], [3.715, 9.208, 7.385], [7.954, 3.252, 12.236], [8.295, 8.655, 10.409], [5.203, 6.975, 5.744], [1.214, 3.822, 13.982], [8.313, 3.641, 7.712], [8.033, 10.071, 12.679], [7.564, 8.77, 11.861], [0.012, 2.103, 7.738], [10.398, 7.252, 9.592], [4.516, 6.73, 7.184], [3.172, 1.799, 5.864], [5.078, 5.465, 5.118], [3.427, 1.845, 7.475], [3.089, 4.428, 12.21], [10.088, 3.697, 9.65], [3.462, 0.288, 5.308], [4.916, 3.97, 7.43], [5.694, 0.408, 13.525], [6.108, 0.708, 10.961], [9.313, 2.744, 8.606], [1.738, 4.992, 12.93], [0.502, 9.185, 8.046], [8.217, 1.745, 21.567], [4.201, 3.506, 23.425], [1.724, 1.75, 25.182], [4.533, 5.255, 25.236], [9.783, 1.748, 25.237], [1.724, 5.253, 25.183], [5.115, 8.714, 17.891], [1.42, 3.633, 21.156], [3.09, 8.752, 23.709], [6.973, 8.754, 25.181], [5.678, 7.001, 24.811], [0.426, 3.498, 24.812], [4.2, 0.003, 23.425], [1.673, 7.003, 23.224], [0.426, 6.999, 24.811], [1.555, 5.859, 17.472], [8.216, 0.508, 15.055], [0.429, -0.002, 24.812], [8.341, 8.751, 23.709], [0.156, 0.015, 15.78], [8.197, 7.325, 19.48], [9.453, -0.0, 23.424], [3.984, 8.525, 19.609], [6.923, 6.999, 23.224], [2.886, 8.697, 21.495], [1.724, 8.75, 25.182], [0.375, 1.791, 21.355], [6.975, 5.254, 25.184], [2.962, 3.6, 19.916], [8.107, 8.844, 21.544], [7.011, 3.337, 20.99], [1.993, 6.356, 13.699], [3.499, 2.205, 17.911], [1.351, 6.773, 21.282], [4.103, 1.875, 19.877], [3.089, 5.255, 23.71], [5.676, 0.001, 24.812], [4.532, 8.751, 25.236], [6.971, 1.75, 25.181], [2.37, 3.84, 18.015], [9.439, 8.855, 19.795], [9.784, 5.249, 25.234], [1.673, 3.502, 23.226], [8.268, 0.086, 19.607], [8.34, 1.748, 23.71], [8.34, 5.25, 23.709], [4.53, 1.755, 25.237], [5.633, 8.85, 20.775], [2.884, 1.612, 21.537], [2.626, 8.437, 14.953], [9.451, 3.497, 23.425], [7.615, 5.231, 21.451], [3.09, 1.754, 23.709], [6.923, 0.001, 23.225], [3.182, -0.082, 19.609], [5.675, 3.503, 24.813], [9.772, 1.778, 19.718], [6.92, 3.503, 23.226], [5.834, 0.185, 16.559], [1.673, 0.004, 23.224], [9.451, 7.0, 23.422], [6.949, 7.104, 20.941], [5.617, 1.87, 21.377], [7.892, 2.613, 19.208], [6.76, 0.098, 21.098], [0.204, 5.227, 21.034], [4.202, 7.003, 23.423], [9.783, 8.749, 25.236], [1.635, -0.057, 21.066], [2.699, 5.311, 21.709], [7.214, 0.935, 18.006], [0.606, 3.172, 19.112], [1.493, 7.805, 14.224], [0.322, 8.622, 21.189], [8.599, 6.721, 16.532], [9.921, 4.652, 15.603], [7.695, 4.765, 12.732], [2.418, 6.95, 19.545], [1.363, 3.094, 16.313], [5.762, 0.68, 19.283], [5.304, 6.426, 19.748], [0.308, 0.035, 19.445], [6.364, 8.247, 15.702], [5.402, 5.193, 18.712], [4.075, 5.061, 17.966], [6.176, 9.164, 16.85], [7.559, 9.396, 17.581], [9.987, 2.264, 14.874], [1.626, 7.199, 18.172], [0.358, 3.567, 15.271], [2.491, 8.349, 17.707], [5.532, 3.902, 19.64], [6.596, 5.358, 17.838], [9.088, 1.485, 17.13], [0.187, 7.669, 18.505], [9.56, 0.995, 15.744], [2.817, 0.056, 16.432]]}, "run_times": ["melt and quench of 2 cells with the learned potential PET-MAD, 64 runs (169 atoms): 2,009 to 7,471 s each on 4 vCPUs (AMD EPYC, Intel Xeon).", "r²SCAN relaxation, 128 runs (169 atoms): 152 to 1,384 s each on 16 vCPUs (AMD EPYC, Intel Xeon).", "HSE06 single point, 4 runs (169 atoms): 619 to 763 s each on 16 vCPUs (AMD EPYC)."]}